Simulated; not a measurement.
{"formula": "Ti17O24N6", "space_group": "C2", "property": "effective masses", "method": {"name": "r²SCAN+U without spin–orbit coupling or phonons, as the bare bands' conductivity masses, averaged over each edge's carriers at 300 K", "program": "The DFT code and BoltzTraP2 26.3.1"}, "notes": ["A carrier's mass is the harmonic mean over directions.", "The distance to the next band is the least at one k-point, among the states within 0.1 eV of the edge.", "The moments are held in their order, which a real crystal may have lost at 300 K. Another order, even of nearly the same energy, can halve or double a heavy mass.", "Values are capped at 50 mₑ. A heavier mass is only rough, and the interpolation's noise can make it far too light.", "The calculated cell is nearly 6 copies of a smaller one. That folds the bands, so the next band can be the same one, brought from another wavevector.", "These masses can depend strongly on the U, and with the same U two codes differed by a quarter in one of our tests. Real carriers in such a crystal may hop as small polarons, which are left out.", "The remaining notes are on the crystal's structure and ground state.", "r²SCAN+U can choose the wrong magnetic order, or give one to a crystal that really has none.", "A U can give moments to a compound with one d electron that really has none, as it does the metal SrVO₃, and VO₂, whose ions really pair."], "caution": "Some of these results are doubtful; see the notes after them.", "values": {"electron_mass_mₑ": 11, "electron_masses_by_direction_mₑ": {"at 2° from a": 5.8, "along b": 13, "at 2° from the normal to the ab plane": 44}, "electron_density_of_states_mass_mₑ": 8.4, "effective_density_of_conduction_states_at_300_K_per_cm3": 6.1e+20, "distance_to_the_next_conduction_band_of_its_spin_eV": 0.0, "hole_mass_mₑ": 9.9, "hole_masses_by_direction_mₑ": {"along a": 3.9, "along b": 22, "normal to the ab plane": "over 50"}, "hole_density_of_states_mass_mₑ": 9.7, "effective_density_of_valence_states_at_300_K_per_cm3": 7.6e+20, "distance_to_the_next_valence_band_of_its_spin_eV": 0.0}, "structure": {"cell": {"a": 11.384, "b": 9.628, "c": 10.673, "beta": 110.83}, "sites": [["Ti", "2a", 0, 0, 0], ["Ti", "4c", 0.0588, 0.3331, 0.1768], ["Ti", "4c", 0.061, 0.5606, 0.6829], ["Ti", "4c", 0.1023, 0.8312, 0.8084], ["Ti", "4c", 0.1055, 0.0512, 0.3275], ["Ti", "4c", 0.1635, 0.3877, 0.4999], ["Ti", "4c", 0.1694, 0.4958, 0.0019], ["Ti", "4c", 0.2201, 0.052, 0.6736], ["Ti", "4c", 0.2251, 0.8314, 0.1761], ["O", "4c", 0.0511, 0.1448, 0.1317], ["O", "4c", 0.0434, 0.7372, 0.6406], ["O", "4c", 0.0634, 0.8836, 0.1901], ["O", "4c", 0.0666, 0.0167, 0.6994], ["O", "4c", 0.1013, 0.5003, 0.3104], ["O", "4c", 0.1077, 0.3745, 0.8194], ["O", "4c", 0.12, 0.2407, 0.3678], ["O", "4c", 0.1249, 0.6449, 0.8698], ["O", "4c", 0.2044, 0.6454, 0.134], ["O", "4c", 0.2098, 0.2411, 0.6315], ["O", "4c", 0.2269, 0.5018, 0.6877], ["O", "4c", 0.2311, 0.3799, 0.1895], ["N", "2a", 0, 0.4168, 0], ["N", "2b", 0, 0.4633, 0.5], ["N", "4c", 0.1601, 0.9207, 0.9992], ["N", "4c", 0.1834, 0.9732, 0.5005]], "relaxed_in": "r²SCAN+U (U = 1.4 eV on Ti)", "starting_structure": "a calculated one from the Materials Project"}, "ground_state": {"method": "r²SCAN+U", "program": "dft", "energy_above_hull_meV_per_atom": 29, "magnetic_order": "antiferromagnetic"}, "notes_on_the_results": {"notes": ["Holes: 3.90 mₑ along a, 21.9 along b and 840 normal to the ab plane, with a harmonic mean of 9.90. Their density-of-states mass, with all bands and valleys, is 9.68 mₑ. At the edge's own wavevector, the next band of its spin lies 0.06 eV lower. Among the states within 0.1 eV of the edge, that vertical distance falls to zero.", "The gap of these bands, 0.58 eV, is well under HSE06's, 1.11, but HSE06 can overstate the gaps of such compounds, so either may be the nearer.", "The real crystal may be a metal, without these band edges."], "on_the_method": {"known_error": "We have no test on magnets or on bands as narrow as its electrons' and holes', whose masses depend strongly on the functional and the U, and whose real carriers often hop as small polarons."}}, "run_times": {"this_property": ["r²SCAN+U single point with band energies, 7 runs (94 atoms, 36 k-points, spin-polarised): from 5.1 min (bands at 22 k-points) to 22 min (bands at 160 k-points) on 16 vCPUs (AMD EPYC), summing to 1.9 h.", "BoltzTraP2, band interpolation and Boltzmann transport (94 atoms, 38 bands, 189 irreducible k-points): 6 s on 4 vCPUs (AMD EPYC).", "Together these used 31 vCPU-hours."]}}